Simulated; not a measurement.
{"formula": "Y3Mg7Ru", "space_group": "P6_3/mmc", "property": "shifts of the vibrations at Γ with pressure", "method": {"name": "harmonic modes at Γ, from force constants by perturbation theory in r²SCAN, in cells with 2% less and more volume, with the shape and atoms relaxed", "program": "The DFT code, with our own scripts for the modes and their slopes", "known_error": "In our only test on a metal, Sb, the slope was nearly twice the measured one, while in 14 insulators without moments, half of 62 measured slopes, all under 10 cm⁻¹ per GPa, were met within 0.4."}, "notes": ["A Grüneisen parameter is −d ln ν/d ln V, and a slope is that times the frequency over the bulk modulus, both at zero pressure and 0 K.", "In our tests, two codes' Grüneisen parameters differed by up to 0.15 for lines above 170 cm⁻¹, and mostly by up to 0.4 for those from 90 to 150, and none under 90 was compared. For a line near 90 cm⁻¹ that pressure softens fast, they were −5.9 and −4.4.", "In our tests on 20 non-magnetic metals in r²SCAN, 1.5 times the k-points along each axis changed the highest line's Grüneisen parameter by 3% or less in 18, and by 10 and 14% in the other two.", "The k-points can move a metal's low modes far: in our tests a denser mesh raised one by half in one metal, and made a large imaginary one real in another."], "caution": "Some of these results are doubtful; see the notes after them.", "values": {"highest_mode_slope_cm-1_per_GPa": 10.2, "highest_mode_gruneisen_parameter": 1.37, "least_gruneisen_parameter_of_modes_from_50_cm-1": 0.3, "modes": [{"frequency_cm-1": 71, "symmetry": "E1u", "allowed_in": "infrared", "gruneisen_parameter": 0.6, "slope_cm-1_per_GPa": 1.0, "kinetic_energy_and_motion": "Y 49%, Ru 29%, Mg 23%"}, {"frequency_cm-1": 83, "symmetry": "A2u", "allowed_in": "infrared", "gruneisen_parameter": 1.6, "slope_cm-1_per_GPa": 3.0, "kinetic_energy_and_motion": "Mg 85%"}, {"frequency_cm-1": 89, "symmetry": "E2u", "allowed_in": "neither Raman nor infrared", "gruneisen_parameter": 0.9, "slope_cm-1_per_GPa": 1.8, "kinetic_energy_and_motion": "Mg 48%, Y 42%"}, {"frequency_cm-1": 92, "symmetry": "E2g", "allowed_in": "Raman", "gruneisen_parameter": 0.3, "slope_cm-1_per_GPa": 0.6, "kinetic_energy_and_motion": "Y 67%, Mg 33%"}, {"frequency_cm-1": 97, "symmetry": "B2u", "allowed_in": "neither Raman nor infrared", "gruneisen_parameter": 1.0, "slope_cm-1_per_GPa": 2.2, "kinetic_energy_and_motion": "Y 65%, Ru 33%"}, {"frequency_cm-1": 97, "symmetry": "A2g", "allowed_in": "neither Raman nor infrared", "gruneisen_parameter": 1.4, "slope_cm-1_per_GPa": 3.2, "kinetic_energy_and_motion": "Y 99%"}, {"frequency_cm-1": 102, "symmetry": "E1g", "allowed_in": "Raman", "gruneisen_parameter": 0.7, "slope_cm-1_per_GPa": 1.5, "kinetic_energy_and_motion": "Y 89%"}, {"frequency_cm-1": 113, "symmetry": "E1u", "allowed_in": "infrared", "gruneisen_parameter": 1.5, "slope_cm-1_per_GPa": 3.9, "kinetic_energy_and_motion": "Mg 82%, Y 17%"}, {"frequency_cm-1": 114, "symmetry": "B1g", "allowed_in": "neither Raman nor infrared", "gruneisen_parameter": 1.8, "slope_cm-1_per_GPa": 4.7, "kinetic_energy_and_motion": "Mg 100%"}, {"frequency_cm-1": 115, "symmetry": "A2u", "allowed_in": "infrared", "gruneisen_parameter": 1.3, "slope_cm-1_per_GPa": 3.5, "kinetic_energy_and_motion": "Mg 76%, Ru 22%"}, {"frequency_cm-1": 118, "symmetry": "B1u", "allowed_in": "neither Raman nor infrared", "gruneisen_parameter": 1.4, "slope_cm-1_per_GPa": 3.8, "kinetic_energy_and_motion": "Mg 85%, Y 15%"}, {"frequency_cm-1": 119, "symmetry": "E2u", "allowed_in": "neither Raman nor infrared", "gruneisen_parameter": 1.6, "slope_cm-1_per_GPa": 4.4, "kinetic_energy_and_motion": "Mg 97%"}, {"frequency_cm-1": 124, "symmetry": "B1u", "allowed_in": "neither Raman nor infrared", "gruneisen_parameter": 1.6, "slope_cm-1_per_GPa": 4.4, "kinetic_energy_and_motion": "Y 85%, Mg 15%"}, {"frequency_cm-1": 129, "symmetry": "E2g", "allowed_in": "Raman", "gruneisen_parameter": 0.9, "slope_cm-1_per_GPa": 2.8, "kinetic_energy_and_motion": "Y 92%"}, {"frequency_cm-1": 135, "symmetry": "E2u", "allowed_in": "neither Raman nor infrared", "gruneisen_parameter": 1.1, "slope_cm-1_per_GPa": 3.5, "kinetic_energy_and_motion": "Mg 54%, Y 25%, Ru 21%"}, {"frequency_cm-1": 145, "symmetry": "E1u", "allowed_in": "infrared", "gruneisen_parameter": 1.6, "slope_cm-1_per_GPa": 5.1, "kinetic_energy_and_motion": "Mg 66%, Y 34%"}, {"frequency_cm-1": 145, "symmetry": "A2u", "allowed_in": "infrared", "gruneisen_parameter": 1.6, "slope_cm-1_per_GPa": 5.4, "kinetic_energy_and_motion": "Mg 95%"}, {"frequency_cm-1": 146, "symmetry": "B1g", "allowed_in": "neither Raman nor infrared", "gruneisen_parameter": 0.7, "slope_cm-1_per_GPa": 2.2, "kinetic_energy_and_motion": "Y 66%, Mg 34%"}, {"frequency_cm-1": 148, "symmetry": "E2g", "allowed_in": "Raman", "gruneisen_parameter": 1.5, "slope_cm-1_per_GPa": 4.9, "kinetic_energy_and_motion": "Mg 71%, Y 29%"}, {"frequency_cm-1": 156, "symmetry": "E2u", "allowed_in": "neither Raman nor infrared", "gruneisen_parameter": 0.3, "slope_cm-1_per_GPa": 1.1, "kinetic_energy_and_motion": "Ru 66%, Y 28%"}, {"frequency_cm-1": 163, "symmetry": "E2g", "allowed_in": "Raman", "gruneisen_parameter": 2.1, "slope_cm-1_per_GPa": 8.0, "kinetic_energy_and_motion": "Mg 89%"}, {"frequency_cm-1": 163, "symmetry": "E1u", "allowed_in": "infrared", "gruneisen_parameter": 1.7, "slope_cm-1_per_GPa": 6.4, "kinetic_energy_and_motion": "Mg 100%"}, {"frequency_cm-1": 164, "symmetry": "B2u", "allowed_in": "neither Raman nor infrared", "gruneisen_parameter": 1.5, "slope_cm-1_per_GPa": 5.7, "kinetic_energy_and_motion": "Mg 98%"}, {"frequency_cm-1": 165, "symmetry": "A1g", "allowed_in": "Raman", "gruneisen_parameter": 0.8, "slope_cm-1_per_GPa": 3.0, "kinetic_energy_and_motion": "Y 81%, Mg 19%"}, {"frequency_cm-1": 168, "symmetry": "A2u", "allowed_in": "infrared", "gruneisen_parameter": 0.7, "slope_cm-1_per_GPa": 2.7, "kinetic_energy_and_motion": "Ru 47%, Y 40%"}, {"frequency_cm-1": 175, "symmetry": "A1u", "allowed_in": "neither Raman nor infrared", "gruneisen_parameter": 1.82, "slope_cm-1_per_GPa": 7.3, "kinetic_energy_and_motion": "Mg 100%"}, {"frequency_cm-1": 176, "symmetry": "E1g", "allowed_in": "Raman", "gruneisen_parameter": 1.67, "slope_cm-1_per_GPa": 6.7, "kinetic_energy_and_motion": "Mg 89%"}, {"frequency_cm-1": 178, "symmetry": "A1g", "allowed_in": "Raman", "gruneisen_parameter": 1.37, "slope_cm-1_per_GPa": 5.6, "kinetic_energy_and_motion": "Mg 81%, Y 19%"}, {"frequency_cm-1": 185, "symmetry": "B1g", "allowed_in": "neither Raman nor infrared", "gruneisen_parameter": 1.64, "slope_cm-1_per_GPa": 6.9, "kinetic_energy_and_motion": "Mg 66%, Y 34%"}, {"frequency_cm-1": 189, "symmetry": "B2u", "allowed_in": "neither Raman nor infrared", "gruneisen_parameter": 1.63, "slope_cm-1_per_GPa": 7.0, "kinetic_energy_and_motion": "Mg 94%"}, {"frequency_cm-1": 192, "symmetry": "E1u", "allowed_in": "infrared", "gruneisen_parameter": 1.5, "slope_cm-1_per_GPa": 6.6, "kinetic_energy_and_motion": "Mg 55%, Y 28%, Ru 17%"}, {"frequency_cm-1": 193, "symmetry": "E1u", "allowed_in": "infrared", "gruneisen_parameter": 0.82, "slope_cm-1_per_GPa": 3.6, "kinetic_energy_and_motion": "Mg 44%, Ru 34%, Y 22%"}, {"frequency_cm-1": 198, "symmetry": "E2u", "allowed_in": "neither Raman nor infrared", "gruneisen_parameter": 1.61, "slope_cm-1_per_GPa": 7.3, "kinetic_energy_and_motion": "Mg 96%"}, {"frequency_cm-1": 208, "symmetry": "B2u", "allowed_in": "neither Raman nor infrared", "gruneisen_parameter": 0.83, "slope_cm-1_per_GPa": 4.0, "kinetic_energy_and_motion": "Ru 61%, Y 32%"}, {"frequency_cm-1": 230, "symmetry": "A2g", "allowed_in": "neither Raman nor infrared", "gruneisen_parameter": 1.27, "slope_cm-1_per_GPa": 6.7, "kinetic_energy_and_motion": "Mg 99%"}, {"frequency_cm-1": 236, "symmetry": "E1u", "allowed_in": "infrared", "gruneisen_parameter": 1.36, "slope_cm-1_per_GPa": 7.3, "kinetic_energy_and_motion": "Mg 100%"}, {"frequency_cm-1": 237, "symmetry": "E2g", "allowed_in": "Raman", "gruneisen_parameter": 1.36, "slope_cm-1_per_GPa": 7.3, "kinetic_energy_and_motion": "Mg 100%"}, {"frequency_cm-1": 242, "symmetry": "E2u", "allowed_in": "neither Raman nor infrared", "gruneisen_parameter": 1.38, "slope_cm-1_per_GPa": 7.6, "kinetic_energy_and_motion": "Mg 99%"}, {"frequency_cm-1": 266, "symmetry": "A2u", "allowed_in": "infrared", "gruneisen_parameter": 1.36, "slope_cm-1_per_GPa": 8.2, "kinetic_energy_and_motion": "Mg 100%"}, {"frequency_cm-1": 268, "symmetry": "B1u", "allowed_in": "neither Raman nor infrared", "gruneisen_parameter": 1.38, "slope_cm-1_per_GPa": 8.5, "kinetic_energy_and_motion": "Mg 100%"}, {"frequency_cm-1": 284, "symmetry": "B2u", "allowed_in": "neither Raman nor infrared", "gruneisen_parameter": 1.29, "slope_cm-1_per_GPa": 8.4, "kinetic_energy_and_motion": "Mg 100%"}, {"frequency_cm-1": 324, "symmetry": "E1u", "allowed_in": "infrared", "gruneisen_parameter": 1.37, "slope_cm-1_per_GPa": 10.2, "kinetic_energy_and_motion": "Mg 100%"}], "bulk_modulus_GPa": 44, "percent_change_of_axes_for_1_percent_of_volume": {"a": 0.35, "c": 0.3}}, "structure": {"cell": {"a": 10.2, "c": 6.056}, "sites": [["Y", "6h", 0.1294, 0.2588, 0.25], ["Mg", "2c", "1/3", "2/3", 0.25], ["Mg", "6g", 0.5, 0, 0], ["Mg", "6h", 0.7736, 0.5472, 0.25], ["Ru", "2a", 0, 0, 0]], "relaxed_in": "r²SCAN", "starting_structure": "a calculated one from the Materials Cloud three-dimensional crystals database, as copied in the data set Massive Atomic Diversity"}, "ground_state": {"method": "r²SCAN", "program": "dft", "energy_above_hull_meV_per_atom": 0, "magnetic_order": "none"}, "notes_on_the_results": {"notes": ["If it's really a metal, free electrons largely hide the infrared lines.", "A separate calculation of its harmonic spectrum, by frozen waves, found no imaginary mode at its own wavevectors."]}, "run_times": {"this_property": ["r²SCAN relaxation in a fixed cell, 5 runs (22 atoms, 200 k-points): from 15 s (1 step) to 31 s (4 steps) on 16 vCPUs (AMD EPYC), summing to 1.9 min.", "r²SCAN DFPT Γ-point phonons with their ground state, 3 runs (22 atoms, 200 k-points): 47 to 52 min each on 16 vCPUs (AMD EPYC), summing to 2.5 h.", "Together these used 40 vCPU-hours."]}}